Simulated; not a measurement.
{"formula": "As2Te3", "space_group": "C2/m", "property": "point defect", "of": {"defect": "Hf on As's site", "site": ["As", "4i", 0.295, 0, 0.8586]}, "method": {"name": "HSE06 supercell at one k-point, with the atoms relaxed from where r²SCAN+rVV10 left them after a search in PBEsol, and corrected for its size, with r²SCAN+rVV10's changes of energy in a larger supercell of 100 atoms", "program": "VASP 6.6.1, with our DFT code for the band gap and the permittivities, and pydefect 0.10.1 for the correction", "known_error": "Twenty donors' levels were 0.13 eV from measured ones on average, but the eight deeper than 0.1 eV were 0.3 off and the worst 1.2; those tests had no larger supercell and no relaxation in the hybrid. This method failed a later check on impurities in Ge, which was that check's only host with a gap under 1 eV. It missed 9 of 19 measured levels, and we allowed at most a fifth. With each missed one put at a band edge, it was off by 31% of the gap on average, and a guess of mid-gap by 24%. That leaves out 11 more, which it hadn't settled or hadn't been run for."}, "notes": ["A shallow level's depth isn't the hybrid's own, since the model takes its mass and permittivity from the study in r²SCAN.", "Spin–orbit coupling is left out, though it is strong in the 5d shell of Hf, so any level or spin that involves that shell is less sure.", "The remaining notes are on the crystal's structure and ground state.", "Without spin–orbit coupling, a narrow gap in r²SCAN+rVV10 of a compound of Sb, Te, Hg or Tl can be too wide as well as too narrow.", "With spin–orbit coupling a gap in r²SCAN+rVV10 is usually too narrow, so it needn't be nearer the real one than the gap without."], "caution": "Some of these results are doubtful; see the notes after them.", "values": {"host_band_gap_eV": 0.74, "stable_charges": [1, 0], "transition_levels": [{"charges": "+1/0", "above_valence_band_eV": 0.74, "below_conduction_band_eV": 0.0, "kind": "shallow donor"}]}, "structure": {"cell": {"a": 14.624, "b": 4.022, "c": 9.994, "beta": 94.77}, "sites": [["As", "4i", 0.1179, 0, 0.4386], ["As", "4i", 0.295, 0, 0.8586], ["Te", "4i", 0.1284, 0, 0.9681], ["Te", "4i", 0.2787, 0, 0.336], ["Te", "4i", 0.465, 0, 0.712]], "relaxed_in": "r²SCAN+rVV10", "starting_structure": "a measured one from the Crystallography Open Database"}, "ground_state": {"method": "r²SCAN+rVV10", "program": "our DFT code", "energy_above_hull_meV_per_atom": 0, "magnetic_order": "none"}, "notes_on_the_results": {"notes": ["Charges from +1 to −1 were calculated, in a supercell of 50 atoms whose images lie 10.0 Å apart. There, at one mean-value k-point, away from Γ, VASP relaxed 37 defect structures with PBEsol, and then, with r²SCAN+rVV10, the best at each charge that the defect held. A relaxation stops, often at its first step in the second functional, once it is predicted to gain under 4 meV more in the first or 8 meV in the second, and that gain is counted. One that runs out of steps may have up to 50 meV left. The size correction (after Kumagai and Oba) uses a static permittivity of 21 to 137 by axis. Each of two sites of As had its own search through the charges. The numbers here are for the site As2, on which the defect costs least in r²SCAN+rVV10, to within 0.05 eV, at a charge of −1.", "VASP then relaxed the perfect cell and three of the defect's structures in HSE06, on the same lattice but without dispersion forces. The perfect cell's atoms moved by up to 0.05 Å, which gained 0.10 eV, and the defect's structures were given the same moves beforehand. The valence-band top is the perfect cell's highest level, moved by r²SCAN's step from its k-point to the true top. The gap of 0.74 eV is HSE06's by our DFT code on r²SCAN's structure, less the 0.02 eV by which relaxing narrowed it at the cell's k-point. These values leave out spin–orbit coupling, which narrows the ground state's gap by 0.14 eV.", "With r²SCAN+rVV10, VASP also relaxed the states that are stable or nearly so in a larger supercell, of 100 atoms whose images lie 14.6 Å apart, and corrected them likewise. That changed their energies by +0.31 eV at +1 and +0.60 eV at −1. HSE06 wasn't run in that cell, and its energies at those charges are given the same changes.", "As the Fermi level rises through the gap, the defect's charge goes from +1 to 0. (+1/0) is shallow: no deeper state of its electron was found, and a hydrogen-like model with a calculated band mass of 0.18 free-electron masses binds it by under 0.01 eV. No negative state was found to be stable in the gap (though the crossing (+1/−1) lies only 0.05 eV inside the conduction band).", "Counting from the valence-band top, the study from r²SCAN+rVV10's energies, in HSE06's gap of 0.76 eV on r²SCAN's structure, has (+1/0) shallow, under 0.01 eV from the conduction-band bottom by a hydrogen-like model.", "At a charge of +1, it has 6 Te at 2.77 to 2.92 Å, where As had 6 Te at 2.73 to 2.97 Å.", "At a charge of −1 it can rearrange, but the best such structure that was found misses being stable by 0.10 eV where it comes nearest: it has 6 Te at 2.83 to 2.99 Å and 1 As at 2.89 Å, where As had 6 Te at 2.73 to 2.97 Å, and lies 0.6 Å off the site, and one Te atom has moved 0.7 Å off its site.", "In HSE06 some of the charge is in a band at a charge of 0, so that state is left out.", "The defect's own relaxation in HSE06 gained 0.03 eV at +1 and 0.10 eV at −1.", "At a charge of −1 at least one starting structure didn't settle, or rearranged the whole cell, and is left out. Where Hf has a partly filled d or f shell, its levels are less sure, since its starting structures and spins come from semilocal functionals, and a hybrid too can misplace such a shell.", "The levels on the other site are only for information, and are from r²SCAN+rVV10's energies in the first supercell, counted from HSE06's valence-band top. On As1 it costs 0.67 eV more in mid-gap, and has (+1/0) at 0.73 eV.", "These further numbers aren't settled. A state at a charge of 0 isn't counted, since some of the charge is in a band. If it is counted, then by HSE06's own states, at +1, 0 and −1, (+1/0) lies 0.28 eV below the conduction-band bottom. The energy of so spread an electron depends on the cell. At its one k-point, the perfect crystal's lowest empty level lies 0.14 eV above the conduction-band bottom, and the electron gains up to 0.09 eV by exchange with itself.", "At a charge of −1 the larger supercell changed the energy by far more than is usual, so the two cells may have relaxed to different structures, and the energies and levels there are less sure. Only the nearest neighbours are listed, so longer bonds may be left out. An element's sites are numbered in the order in which the structure lists them.", "The functionals r²SCAN+rVV10, HSE06 and DD-RSH-CAM agree that this defect can turn positive (a donor level), and that it is stable at a charge of +1 and 0. A level counts here however deep it is, and needn't dope the crystal. The one level that can be compared is (+1/0): r²SCAN+rVV10, HSE06 and DD-RSH-CAM make it shallow by the same hydrogen-like model, and differ by under 1% of the gap. These results aren't independent: each hybrid starts from r²SCAN+rVV10's structures and spins and tries no other charge, and r²SCAN+rVV10 takes HSE06's band edges."]}, "run_times": {"this_property": ["Our DFT code, r²SCAN single point, 2 runs (10 atoms): 6 s (40 k-points) and 16 s (120 k-points) on 4 vCPUs.", "Our DFT code, r²SCAN single point with band energies, 2 runs (10 atoms, 96 k-points): 3 s (bands at 26 k-points) and 3 s (bands at 141 k-points) on one H100 GPU.", "Our DFT code, r²SCAN single point with band energies, 2 runs (10 atoms, 96 k-points): 7 s (bands at 86 k-points) and 7 s (bands at 70 k-points) on 16 vCPUs (AMD EPYC).", "Our DFT code, r²SCAN single point with band energies (10 atoms, 81 k-points, bands at 4 k-points): 10 s on 4 vCPUs (Intel Xeon 6975P-C).", "Our DFT code, HSE06 single point with band energies (10 atoms, 60 k-points, bands at 12 k-points): 4.5 min on 16 vCPUs (AMD EPYC).", "Our DFT code, r²SCAN DFPT Γ-point phonons, permittivity and Born charges with their ground state (10 atoms, 120 k-points, 1,120-point k-mesh for the density and further k-points of its own for the field's response): 12 s on one H100 GPU.", "pydefect, finite-size charge corrections, 42 runs: 2 to 4 s each on 4 vCPUs, summing to 1.8 min.", "Its runs, timed or not, include those on the perfect crystal, and the semilocal search for the defect's structures."]}}